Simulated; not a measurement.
{"formula": "CoPS3", "space_group": "C2/m", "property": "relaxed structure and ground state", "method": {"name": "vdW-DF-cx", "program": "VASP 6.6.1", "in_general": "The crystal is relaxed with density functional theory in VASP, a plane-wave PAW code, using vdW-DF-cx, a nonlocal van der Waals functional, with spin. DFT starts from a learned potential's guess (PET-MAD or PET-OMat) where that lies near the starting structure, and from the starting structure too where the guess goes far. A few collinear magnetic orders are tried wherever a moment survives, and the relaxation keeps the starting symmetry unless such an order lowers it. All this is at 0 K, for perfectly ordered crystals, without zero-point energy, spin–orbit coupling or a Hubbard U. VASP gives the energies, forces and stresses, and our own optimiser moves the atoms and the cell, with the stress corrected for the finite cutoff."}, "values": {"volume_Å3_per_atom": 17.04, "density_g_per_cm3": 3.63, "formation_energy_eV_per_atom": -0.298, "band_gap_eV": 0.0, "magnetic_order": "none"}, "structure": {"cell": {"a": 5.781, "b": 9.958, "c": 6.209, "beta": 107.53}, "sites": [["Co", "4g", 0, 0.1677, 0], ["P", "4i", 0.4386, 0, 0.8112], ["S", "4i", 0.2048, 0, 0.2281], ["S", "8j", 0.2409, 0.1835, 0.7712]], "relaxed_in": "vdW-DF-cx", "starting_structure": "a calculated one from the Materials Project", "before_relaxation": {"space_group": "C2/m", "cell": {"a": 5.77, "b": 9.993, "c": 6.86, "beta": 106.34}, "sites": [["Co", "4g", 0, 0.1667, 0], ["P", "4i", 0.4443, 0, 0.8357], ["S", "4i", 0.2189, 0, 0.2182], ["S", "8j", 0.25, 0.1773, 0.7826]]}}, "notes_on_the_results": {"notes": ["Relaxed CoPS₃: space group C2/m, 10 atoms in the primitive cell, 17.04 Å³ per atom, 3.63 g/cm³", "Neighbours: Co has 6 S (2 at 2.27 and 4 at 2.28 Å) [CoS₆ octahedron, angles 86 to 99°]. P has 3 S (2 at 2.13 and 1 at 2.15 Å) and 1 P at 2.24 Å. S1 has 1 P at 2.15 Å and 2 Co at 2.28 Å. S2 has 1 P at 2.13 Å and 2 Co at 2.27 and 2.28 Å. The shortest Co–Co distance is 3.32 Å.", "The strongest bonds, judged by their lengths, form layers, and the shortest contact between those is P–S at 3.46 Å.", "Formation energy: −0.298 eV per atom, from ferromagnetic hcp Co (space group P6_3/mmc), black P (space group Cmce; measured enthalpies usually start from red P or else from white P, which lies higher) and orthorhombic S₈ (space group Fddd).", "Magnetism: no moments. No lower state came from starting with parallel or opposed spins.", "Band gap (vdW-DF-cx): none, so it is a metal. The density of states at the Fermi level, averaged over about 0.1 eV, is 0.31 per eV per atom."]}, "run_times": {"this_calculation": ["The learned potential PET-OMat, first guess at the structure, which DFT may not use (10 atoms): 9 s on 4 vCPUs (AMD EPYC).", "VASP, vdW-DF-cx single point, 12 runs (10 atoms, light settings): from 62 s (24 k-points, spin-polarised) to 4.6 min (160 k-points, spin-polarised) on 16 vCPUs, summing to 32 min.", "VASP, vdW-DF-cx single point, 7 runs (20 atoms, spin-polarised, light settings): from 2.7 min (96 k-points) to 8.1 min (80 k-points) on 32 vCPUs, summing to 30 min.", "The learned potential PET-OMat, finite-difference Hessian to precondition DFT's relaxation, 4 runs (10 atoms): 8 to 11 s each on 4 vCPUs, summing to 38 s.", "VASP, vdW-DF-cx relaxation, 4 runs (10 atoms): from 4.6 min (256 k-points, 3 steps) to 41 min (108 k-points, spin-polarised, 10 steps) on 16 vCPUs, summing to 84 min.", "VASP, vdW-DF-cx single point with band energies (10 atoms, 256 k-points, bands at 215 k-points): 3.8 min on 16 vCPUs (Intel Xeon).", "Together these used 48 vCPU-hours."]}}